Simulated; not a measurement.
{"formula": "RbMnZnH6", "space_group": "P-6m2", "property": "orbital make-up of the electronic states", "method": {"name": "r²SCAN, with Löwdin's projections of the states", "program": "our DFT code", "known_error": "In our tests on 61 crystals, our DFT code and VASP agreed within 0.05 eV on a centre and 1 point on a share nine times in ten, but another choice of orbitals often changes a share by 10 to 60% of itself, and typically moves a centre by 0.1 eV, or by 0.3 for an early metal's d and 0.7 for a metal's p."}, "notes": ["Our DFT code projects the states on free atoms' orbitals, made orthogonal by Löwdin's method, and our own script averages over energy, so counts and shares are approximate.", "A shell's centre is the mean energy of the middle 80% of its filled states, over all its element's atoms, and its marks are the means around their 10% and 90% points. Its count includes its share of the bonds, so a formally empty shell has one too.", "In our tests against measurement (in arXiv:1505.05245 and arXiv:2007.11150), r²SCAN put the d states of Zn and Cd 1.6 to 3.2 eV too high.", "Energies are from the valence-band top, and states are counted down to −12 eV, or −17 for Rb 4p and Zn 3d. A shell may have gaps between its marks, so its centre is a mean and needn't be a level. Weight in a distant band can pull a mark far out, and the centre too.", "The shares of the highest filled and the lowest empty state are means over any states that are degenerate with them. Those within 0.3 eV can differ, since a flatter band nearby can outweigh that state.", "The rest of the states lies in shells that aren't named, such as most elements' outer s, or in no orbital, as between the atoms. Most metals' empty p shells aren't projected on, so their neighbours' counts and shares take in part of that weight.", "These states are calculated without spin–orbit coupling, which would split Rb 4p.", "The remaining notes are on the crystal's structure and ground state.", "r²SCAN can choose the wrong magnetic order, or give one to a crystal that really has none."], "caution": "The crystal's structure or ground state is in some doubt; see the notes after the results.", "structure": {"cell": {"a": 4.587, "c": 5.713}, "sites": [["Rb", "1a", 0, 0, 0], ["Mn", "1d", "1/3", "2/3", 0.5], ["Zn", "1f", "2/3", "1/3", 0.5], ["H", "6n", 0.4819, 0.5181, 0.3059]], "relaxed_in": "r²SCAN", "starting_structure": "a calculated one from the Alexandria database"}, "values": {"filled_shells": {"Rb 4p": {"electrons_per_atom": 6.0, "centre_eV": -11.83, "lower_mark_eV": -12.0, "upper_mark_eV": -11.6}, "Mn 3d": {"electrons_per_atom": 5.9, "centre_eV": -2.61, "lower_mark_eV": -4.9, "upper_mark_eV": -0.6}, "Zn 3d": {"electrons_per_atom": 10.0, "centre_eV": -7.56, "lower_mark_eV": -7.8, "upper_mark_eV": -6.4}, "H 1s": {"electrons_per_atom": 1.4, "centre_eV": -4.9, "lower_mark_eV": -8.1, "upper_mark_eV": -2.8}}, "shares_within_0.3_eV_of_the_valence_band_top_percent": {"Mn 3d": 86, "H 1s": 1, "the rest": 13}, "shares_within_0.3_eV_of_the_conduction_band_bottom_percent": {"Mn 3d": 66, "H 1s": 18, "Zn 3d": 1, "the rest": 15}, "shares_of_the_highest_filled_state_percent": {"Mn 3d": 91, "the rest": 9}, "shares_of_the_lowest_empty_state_percent": {"Mn 3d": 55, "H 1s": 32, "the rest": 13}}, "ground_state": {"method": "r²SCAN", "program": "our DFT code", "energy_above_hull_meV_per_atom": 57, "magnetic_order": "antiferromagnetic"}, "notes_on_the_results": {"notes": ["The highest energy at which Rb 4p holds most of the states is −11.69 eV, and the next band begins 2.35 eV above that.", "The remaining notes are on the crystal's structure and ground state.", "Without a U, the gap in r²SCAN of a compound with moments on an open d shell can be several times too narrow."]}, "run_times": {"this_property": ["Our DFT code, r²SCAN single point with density of states (18 atoms, 192 k-points, 980-point k-mesh for the density of states, spin-polarised): 45 s on 16 vCPUs (Intel Xeon)."]}}